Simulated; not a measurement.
{"formula": "La3InC", "space_group": "Pm-3m", "property": "thermal expansion", "method": {"name": "harmonic phonons by finite displacements in r²SCAN", "program": "Our DFT code for the forces and phonopy 4.13 for the interpolation, with our own scripts for the force constants and sums", "known_error": "In our tests of r²SCAN, 11 of 136 crystals with a measured structure had an imaginary mode, and in 7 crystals whose lowest mode was at 20i to 73i cm⁻¹, VASP's lay within 9 cm⁻¹ of it."}, "notes": ["The electrons are smeared by 0.15 eV, which weakens any anomaly that comes from the Fermi surface.", "In a metal an imaginary mode can depend on the functional: in our test on a compound without moments, one of about 70i cm⁻¹ in r²SCAN was a real 75 in PBEsol.", "The k-points can move a metal's low modes far: in our tests a denser mesh raised one by half in one metal, and made a large imaginary one real in another."], "caution": "Some of these results are doubtful; see the notes after them.", "structure": {"cell": {"a": 5.252}, "sites": [["La", "3c", 0, 0.5, 0.5], ["In", "1a", 0, 0, 0], ["C", "1b", 0.5, 0.5, 0.5]], "relaxed_in": "r²SCAN", "starting_structure": "a calculated one from the Materials Project"}, "values": {"mean_linear_expansion_at_300_K_1e-6_per_K": null}, "ground_state": {"method": "r²SCAN", "program": "our DFT code", "energy_above_hull_meV_per_atom": 6, "magnetic_order": "none"}, "notes_on_the_results": {"notes": ["No expansion was calculated, since the quasi-harmonic approximation needs every phonon to be real.", "The imaginary modes weren't calculated again with more k-points, although too few can make one where the bands are steep.", "There are imaginary modes at 3 of the 6 wavevectors that were calculated. The lowest calculated mode is 242i cm⁻¹ at Γ. It has 95% of its kinetic energy on C. C moves furthest. So the crystal, as calculated, would distort at 0 K, unless zero-point motion prevents it. Heat can make such a structure stable, which harmonic phonons can't show."]}, "run_times": {"this_property": ["Our DFT code, r²SCAN single point (5 atoms, 864 k-points): 15 s on 4 vCPUs (Intel Xeon).", "Our DFT code, r²SCAN single point, 15 runs: from 13 s (5 atoms, 864 k-points) to 3.0 min (20 atoms, 216 k-points) on 16 vCPUs, summing to 14 min.", "phonopy, phonon spectrum and thermal properties from given force constants (5 atoms): 2 s on 4 vCPUs (Intel Xeon).", "phonopy, phonon density of states from given force constants (5 atoms): 1 s on 4 vCPUs (Intel Xeon).", "Together these used 3.9 vCPU-hours."]}}